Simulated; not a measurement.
{"step": "Si–Si + H₂ → Si–H + H–Si", "site": "a vacancy of O", "place": "0.3 Å into the amorphous SiO₂ from interface 1, the upper (110) face of Si under SiO₂", "stack": "HfO₂/SiO₂ on Si(110)", "series": ["the step Si–Si + H₂ → Si–H + H–Si, at the O vacancy of amorphous SiO₂ in a stack of HfO₂/SiO₂ on Si(110), by its depth at interface 1, the upper (110) face of Si under SiO₂"], "model": "The clean cell has 290 atoms and is 10.9 × 11.5 Å in the plane. It repeats 15 Å of Si, 5 Å of amorphous SiO₂, 10 Å of amorphous HfO₂ and 5 Å of amorphous SiO₂, with no vacuum. The cell is a periodic stack of 15 Å of Si(110), at its own r²SCAN lattice in the plane, and 10 Å of amorphous HfO₂, of about 8.9 g/cm³, with 5 Å of amorphous SiO₂ between them on each side. The channel's two faces have 20 Si–O and 4 Si–H bonds. The film has just enough oxygen to close every shell. The learned potentials NEP89 and PET-MAD melted the film and cooled it over about 160 ps, with restraints that kept the faces' chosen bonds, the layers and a small dipole, and kept it from crystallising. It was chosen from several such quenches for a clean gap and a weak field in the channel, in r²SCAN. r²SCAN made and undid 24 defects in it, to let it settle, and relaxed its atoms and its period. A real interface has many local structures, and this is only one model.", "method": "Plane-wave PAW DFT in our DFT code, with waves that fade out about a cutoff of 510 eV and end at 561, the one k-point (¼, ¼, ¼) and 0.01 eV of Gaussian smearing. A model of springs sketched routes for this step, with its possible partners and the sides from which they meet. PET-MAD and another learned potential followed those, and proposed 4 routes. The meta-GGA r²SCAN took a single point at each one's top, and relaxed the ends of the lowest 2, with all atoms free in a fixed lattice. It ran a climbing-image nudged elastic band of five inner images on 1 of them. The screened hybrid HSE06 then relaxed that route's ends and band again. The values in the double range-separated hybrid HISS are single points on HSE06's structures. The values in r²SCAN+rVV10 and the GGA RPBE are single points on r²SCAN's structures. The periodic images of each stage's fitted dipole are removed by this study's own model of layered dielectrics. Every functional's start, top and end were solved with a search for lower electronic states. This is one step at one site of one model, and another mechanism can be lower. The energies have no vibrations, tunnelling or temperature.", "known_errors": "Against 10 measured activation energies of H₂'s reaction with dangling bonds and of the H's loss, with zero-point terms, HSE06 was 0.35 eV off on average (16% of their size). That missed our marks, but beat predicting no change between like cases. The others' mean misses were: HISS 0.36 eV (17%), r²SCAN 0.39 eV (18%). At the Si and Ge of a channel, its barriers counted from H₂ in the gas were on average 0.33 eV too low (21%), and its energies to free an H atom 0.48 eV too high (18%). Some of the measured barriers count from H₂ dissolved in the oxide, which could move that first error by 0.1 eV (6%) either way. Those are all in Si, SiGe, SiC or SiO₂, and no other material's, passivant's or step's energy was checked. In 162 cases drawn at random, a wider search from another seed found a top over 0.1 eV lower in r²SCAN for 11, by up to 1.05 eV (65% of its barrier). In 124 cases, VASP's r²SCAN barrier on the same structures differed by 0.01 eV on average (0.9%). A site alone was relaxed once from the clean stack's structure, with no search for lower forms. ", "conventions": "The reaction energy is the end's less the start's. Each is this route's own local minimum, with the reactants or the products side by side, and their lowest form can lie well under it. Atoms keep their numbers in the clean stack, but for added ones and the site's own H, which follow those, and z runs across the layers. Each near atom is given in one periodic image, so a bond may cross the cell's edge. An IAO charge is an atom's charge in our DFT code's intrinsic atomic orbitals.", "bonds_in_HSE06": {"broken": ["Si86–Si136", "H291–H292"], "formed": ["Si86–H291", "Si136–H292"]}, "barrier_eV": {"HSE06": 1.12, "HISS": 1.15, "r²SCAN": 1.17, "r²SCAN+rVV10": 1.19, "RPBE": 1.26}, "reverse_barrier_eV": {"HSE06": 2.36, "HISS": 2.6, "r²SCAN": 2.34, "r²SCAN+rVV10": 2.31, "RPBE": 2.09}, "reaction_energy_eV": {"HSE06": -1.24, "HISS": -1.45, "r²SCAN": -1.17, "r²SCAN+rVV10": -1.12, "RPBE": -0.84}, "eV over the neutral site alone and H₂ in the gas": {"start": {"HSE06": 0.09, "HISS": 0.06, "r²SCAN": 0.02, "r²SCAN+rVV10": -0.09, "RPBE": 0.29}, "top": {"HSE06": 1.21, "HISS": 1.21, "r²SCAN": 1.19, "r²SCAN+rVV10": 1.09, "RPBE": 1.55}, "end": {"HSE06": -1.15, "HISS": -1.39, "r²SCAN": -1.15, "r²SCAN+rVV10": -1.22, "RPBE": -0.55}}, "agreement_of_the_functionals": {"spread_of_the_barrier": "0.14 eV, or 12% of HSE06's barrier", "all_give_the_reaction_energy_one_sign": true}, "paths": {"HSE06": {"distance_along_it_angstrom": [0.0, 1.73, 3.38, 5.15, 6.63, 7.82, 8.91], "uncorrected_energy_eV": [0.0, 0.15, 0.31, 0.56, 1.14, -0.65, -1.24], "lengths_angstrom": {"Si86–Si136": [2.52, 2.53, 2.52, 2.53, 3.18, 3.38, 3.58], "Si86–H291": [3.26, 2.98, 2.74, 2.65, 2.42, 1.53, 1.48], "Si136–H292": [3.19, 3.21, 3.02, 2.57, 1.96, 1.47, 1.47], "H291–H292": [0.74, 0.74, 0.74, 0.74, 0.79, 1.52, 2.01]}}, "r²SCAN": {"distance_along_it_angstrom": [0.0, 1.71, 3.41, 5.14, 6.69, 7.86, 8.97], "uncorrected_energy_eV": [0.0, 0.16, 0.34, 0.6, 1.19, -0.59, -1.17], "lengths_angstrom": {"Si86–Si136": [2.52, 2.54, 2.52, 2.54, 3.18, 3.39, 3.6], "Si86–H291": [3.27, 2.99, 2.77, 2.62, 2.41, 1.54, 1.48], "Si136–H292": [3.21, 3.23, 3.05, 2.63, 1.95, 1.48, 1.46], "H291–H292": [0.74, 0.74, 0.74, 0.74, 0.8, 1.55, 2.04]}}}, "hydrogen's_vibrations_in_r²SCAN": {"moving_atoms_with_all_others_held": ["H291", "H292"], "harmonic_modes_per_cm": {"start": [238, 264, 284, 352, 426, 4391], "top": ["169i", 421, 716, 748, 1153, 3374], "end": [582, 635, 819, 914, 2181, 2284], "H₂ in the gas": [4437]}, "zero_point_energy_to_add_eV": {"barrier": {"H": 0.028, "D": 0.02}, "top_over_H₂_in_the_gas": {"H": 0.12, "D": 0.09}, "reverse_barrier": {"H": -0.062, "D": -0.044}, "reaction_energy": {"H": 0.091, "D": 0.064}}}, "rates": {"about": "Estimates as (kT/h) exp(−barrier/kT), with any zero-point term above, and with no entropy or tunnelling. They are for atoms that already lie as at that end, so the supply of a reactant isn't in them. A barrier under 0.15 eV has none, nor has a path with no top between its ends, or an end that is held or that lies over a dip. The isotope ratio is from the harmonic partition functions of the modes above. An error of 0.1 eV is a factor of 18 at 125 °C, and of 6 at 400 °C.", "forward at 125 °C": {"log10_per_second": {"HSE06": -1.6, "HISS": -2.0, "r²SCAN": -2.2, "r²SCAN+rVV10": -2.5, "RPBE": -3.4}, "spread_in_decades": 1.8, "rate_over_that_with_D_for_every_moving_H": 1.5}, "forward at 400 °C": {"log10_per_second": {"HSE06": 4.6, "HISS": 4.3, "r²SCAN": 4.2, "r²SCAN+rVV10": 4.0, "RPBE": 3.5}, "spread_in_decades": 1.1, "rate_over_that_with_D_for_every_moving_H": 1.6}, "reverse at 125 °C": {"log10_per_second": {"HSE06": -16.2, "HISS": -19.2, "r²SCAN": -15.9, "r²SCAN+rVV10": -15.5, "RPBE": -12.8}, "spread_in_decades": 6.4, "rate_over_that_with_D_for_every_moving_H": 1.7}, "reverse at 400 °C": {"log10_per_second": {"HSE06": -4.1, "HISS": -5.9, "r²SCAN": -3.9, "r²SCAN+rVV10": -3.7, "RPBE": -2.0}, "spread_in_decades": 3.9, "rate_over_that_with_D_for_every_moving_H": 1.4}}, "electrons_in_HSE06": {"gap of Si, eV": 1.13, "start": {"iao_charges": {"H291": 0.0, "H292": 0.01, "Si136": 1.47, "Si86": -0.19}}, "top": {"iao_charges": {"H291": 0.04, "H292": 0.02, "Si136": 1.71, "Si86": -0.39}, "localised orbitals over the valence edge of Si": [{"eV": 0.06, "spin": "both", "filling": 1.0, "largest_shares": {"Si86": 0.26, "H291": 0.08, "Si91": 0.07, "Si96": 0.04}}]}, "end": {"iao_charges": {"H291": -0.06, "H292": -0.2, "Si136": 1.53, "Si86": 0.01}}}, "ends_in_HSE06": {"start": [{"atom": "H291", "bonds_angstrom": {"H292": 0.745}}, {"atom": "H292", "bonds_angstrom": {"H291": 0.745}}, {"atom": "Si136", "bonds_angstrom": {"O163": 1.606, "O99": 1.662, "O103": 1.663, "Si86": 2.515}, "bond_angles_degrees": [84.4, 104.0, 105.4, 109.4, 114.3, 134.5]}, {"atom": "Si86", "bonds_angstrom": {"Si91": 2.324, "Si75": 2.39, "Si96": 2.433, "Si136": 2.515}, "bond_angles_degrees": [63.2, 101.5, 105.4, 106.9, 125.8, 128.7]}], "end": [{"atom": "H291", "bonds_angstrom": {"Si86": 1.482}}, {"atom": "H292", "bonds_angstrom": {"Si136": 1.465}}, {"atom": "Si136", "bonds_angstrom": {"H292": 1.465, "O163": 1.592, "O99": 1.652, "O103": 1.653}, "bond_angles_degrees": [106.0, 106.5, 106.6, 110.9, 111.9, 115.0]}, {"atom": "Si86", "bonds_angstrom": {"H291": 1.482, "Si75": 2.331, "Si91": 2.336, "Si96": 2.345}, "bond_angles_degrees": [103.2, 106.1, 106.9, 110.1, 112.3, 118.0]}]}, "near_atoms_in_HSE06_angstrom": {"start": {"H292": [1.91, 2.23, 0.9], "H291": [2.53, 2.31, 0.5], "Si136": [1.58, -0.55, -0.62], "O163": [1.42, -0.57, 0.98], "O196": [-1.53, 0.61, 1.63], "O99": [0.73, -1.82, -1.28], "O97": [-2.32, -0.42, -0.71], "Si254": [-2.71, -0.15, 0.82], "Si86": [1.45, 1.24, -2.38], "O103": [3.14, -0.74, -1.16], "Hf275": [1.11, -0.91, 2.92], "O174": [0.26, 0.92, 3.44], "O102": [-1.74, 3.13, -1.15], "Si87": [1.3, -2.33, -2.78], "Si91": [2.83, -0.57, -2.83], "O272": [-0.16, 4.02, 0.84], "Si125": [-1.66, 3.97, 0.22], "Si75": [0.01, 1.22, -4.29], "Si90": [-2.64, 3.1, -2.56], "O140": [2.22, 3.29, 3.34], "Si96": [2.81, 3.24, -2.62], "O122": [4.49, 1.24, 2.29], "O252": [3.99, -3.23, 1.16], "Si212": [0.87, 5.24, 0.54], "O101": [1.28, 5.03, -0.98], "O108": [3.79, 3.65, -1.36], "Si74": [-1.29, 3.16, -4.46], "O223": [1.95, 5.27, 1.74], "Si137": [1.67, 4.86, 3.31], "O176": [4.67, 3.85, 1.01], "Hf227": [4.3, 3.3, 2.83], "Si89": [1.54, 5.19, -2.61], "Si264": [4.72, 4.57, -0.42], "Si65": [1.35, 1.24, -6.28]}, "top, those over 0.1 Å from the start": {"H292": [0.0, 0.0, 0.0], "H291": [0.34, 0.44, -0.57], "Si136": [1.68, -0.92, -0.42], "O163": [1.7, -0.94, 1.15], "O99": [0.81, -2.0, -1.22], "Si86": [1.38, 1.49, -2.48], "O103": [3.08, -0.63, -1.16], "Hf275": [1.11, -0.96, 3.06], "Si91": [2.68, -0.38, -2.83], "Si75": [0.04, 1.32, -4.4], "Si96": [2.83, 3.35, -2.74], "Si65": [1.35, 1.3, -6.37]}, "end, those over 0.1 Å from the start": {"H292": [0.56, 0.19, -0.32], "H291": [0.61, 1.79, -1.54], "Si136": [1.49, -0.94, -0.28], "O163": [1.74, -1.27, 1.26], "O99": [0.79, -2.16, -1.15], "Si86": [1.44, 1.64, -2.76], "O103": [2.9, -0.58, -1.07], "Hf275": [1.11, -1.01, 3.09], "Si91": [2.6, -0.39, -2.7], "Si75": [-0.05, 1.36, -4.53], "Si96": [2.89, 3.49, -2.82], "O108": [3.78, 3.71, -1.46], "Si74": [-1.34, 3.28, -4.53], "Si89": [1.54, 5.35, -2.65], "Si65": [1.34, 1.33, -6.43]}}, "run_times": ["r²SCAN relaxation in our DFT code (290 atoms): 198 s on 16 vCPUs (AMD EPYC).", "r²SCAN single point with a search for lower states in our DFT code, 5 runs (289 to 291 atoms): 184 to 2,229 s each on 32 vCPUs (AMD EPYC, Intel Xeon).", "sketches of the reaction's routes from a model of springs: 4 s on 2 vCPUs (AMD EPYC).", "searches for saddles and their ends with a learned potential, and not DFT (291 atoms): 45 s on one shared H100.", "r²SCAN single point in our DFT code, 4 runs (291 atoms): 79 to 569 s each on 16 vCPUs (AMD EPYC, Intel Xeon).", "r²SCAN relaxation of a reaction's end in our DFT code, 5 runs (289 to 291 atoms): 192 to 543 s each on 16 vCPUs (AMD EPYC, Intel Xeon, Intel Xeon 6975P-C).", "search of the reaction's routes with the learned potential PET-MAD (291 atoms): 1,013 s on 16 vCPUs (Intel Xeon).", "r²SCAN elastic band in our DFT code (291 atoms): 2,468 s on 32 vCPUs (AMD EPYC 9755).", "HSE06 relaxation in our DFT code (290 atoms): 464 s on 32 vCPUs (AMD EPYC).", "HSE06 single point with a search for lower states in our DFT code (290 atoms): 86 s on one H200.", "HSE06 relaxation of a reaction's end in our DFT code, 3 runs (289 to 291 atoms): 662 to 836 s each on 32 vCPUs (AMD EPYC 9755, Intel Xeon).", "HSE06 elastic band in our DFT code (291 atoms): 5,002 s on 60 vCPUs (Intel Xeon).", "HSE06 single point with a search for lower states in our DFT code, 4 runs (289 to 291 atoms): 1,299 to 1,651 s each on 60 vCPUs (AMD EPYC).", "HISS single point with a search for lower states in our DFT code, 4 runs (289 to 291 atoms): 1,527 to 2,886 s each on 60 vCPUs (AMD EPYC, Intel Xeon).", "HISS single point with a search for lower states in our DFT code (290 atoms): 100 s on one H200.", "RPBE single point with a search for lower states in our DFT code, 5 runs (289 to 291 atoms): 107 to 222 s each on 32 vCPUs (AMD EPYC, AMD EPYC 9755, Intel Xeon).", "r²SCAN+rVV10 single point with a search for lower states in our DFT code, 5 runs (289 to 291 atoms): 116 to 494 s each on 32 vCPUs (AMD EPYC, AMD EPYC 9755, Intel Xeon).", "r²SCAN displacements of hydrogen in our DFT code, 3 runs (291 atoms): 538 to 1,263 s each on 16 vCPUs (AMD EPYC, Intel Xeon, Intel Xeon 6975P-C)."]}